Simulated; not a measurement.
{"formula": "Sr3La2PuN6", "space_group": "C2/m", "property": "electric field gradients and quadrupole couplings", "method": {"name": "r²SCAN", "program": "dft", "known_error": "In our tests on 74 crystals, none a known magnet or with a U, 83 quadrupole couplings lay typically 10% from the measured ones, but small ones can be far off, and in four salts with nearly degenerate d orbitals Fe's Mössbauer splittings were mostly 1.6 to 3 times too large."}, "notes": ["The gradients are for atoms at rest. Vzz is the tensor's principal value of largest size. A coupling is the size of eQVzz/h, for the isotope's tabulated quadrupole moment Q (Stone, IAEA, INDC(NDS)-0833, 2021). A site's number counts its element's sites in the structure's order.", "Spin–orbit coupling is left out, which can move the gradients at and beside Pu. In our tests it moved some heavy elements' by next to nothing, and Bi's in Bi₂Se₃ by over half.", "The gradients are those of the magnetic state, whose order, uneven filling of the orbitals or slight distortion can give a site a gradient or an asymmetry that the structure's symmetry forbids. Where it makes a site's atoms differ, the largest is given. An NQR line leaves out the hyperfine field of that order, which would split it.", "The remaining notes are on the crystal's structure and ground state.", "A partly filled 5f shell has several states in r²SCAN, and a calculation can end in one that is up to 0.1 eV per atom above the lowest, with another gap and another ranking of the magnetic orders.", "r²SCAN puts the filled 5f levels of plutonium too high and the empty ones too low, so the real gap may be much wider than r²SCAN's.", "r²SCAN can choose the wrong magnetic order, or give one to a crystal that really has none."], "caution": "Some of these results are doubtful; see the notes after them.", "structure": {"cell": {"a": 6.395, "b": 11.016, "c": 6.38, "beta": 109.52}, "sites": [["Sr", "2a", 0, 0, 0], ["Sr", "4g", 0, 0.341, 0], ["La", "4h", 0, 0.1638, 0.5], ["Pu", "2d", 0, 0.5, 0.5], ["N", "4i", 0.2604, 0, 0.7183], ["N", "8j", 0.2101, 0.3583, 0.7042]], "relaxed_in": "r²SCAN", "starting_structure": "a calculated one from the Alexandria database"}, "values": {"sites": {"Sr1": {"Vzz_1e21_V_per_m2": -9.57, "asymmetry": 0.21, "isotope": "87Sr", "quadrupole_coupling_size_MHz": 70.6, "highest_NQR_line_MHz": 11.7}, "Sr2": {"Vzz_1e21_V_per_m2": -7.69, "asymmetry": 0.13, "isotope": "87Sr", "quadrupole_coupling_size_MHz": 56.7, "highest_NQR_line_MHz": 9.44}, "La": {"Vzz_1e21_V_per_m2": 16.1, "asymmetry": 0.38, "isotope": "139La", "quadrupole_coupling_size_MHz": 80.4, "highest_NQR_line_MHz": 17.0}, "Pu": {"Vzz_1e21_V_per_m2": null}, "N1": {"Vzz_1e21_V_per_m2": 1.76, "asymmetry": 0.07, "Vzz_axis": "at 15° to its shortest bond (to Pu)", "isotope": "14N", "quadrupole_coupling_size_MHz": 0.868, "highest_NQR_line_MHz": 0.666}, "N2": {"Vzz_1e21_V_per_m2": 1.83, "asymmetry": 0.54, "Vzz_axis": "towards a neighbouring Pu", "isotope": "14N", "quadrupole_coupling_size_MHz": 0.904, "highest_NQR_line_MHz": 0.8}}}, "ground_state": {"method": "r²SCAN", "program": "dft", "energy_above_hull_meV_per_atom": 0, "magnetic_order": "ferromagnetic", "kind_of_order_is_decided_in_this_method": false}, "notes_on_the_results": {"notes": ["In 10²¹ V/m², Vzz comes out as +19.4 (asymmetry 0.86) at Pu. That isn't given as a value, since the f shell may be partly filled, and this calculation can't be relied on for which of its orbitals are filled.", "By Löwdin's projections, N1's p orbital along the axis of Vzz holds 1.33 electrons, and the two across it 1.39 each on average; N2's p orbital along the axis of Vzz holds 1.29 electrons, and the two across it 1.37 each on average. These counts move charge from anions to cations, so they compare only between sites with like neighbours, and to about 0.03 electron. In our tests an imbalance of under 0.2 electron followed the gradient poorly.", "Where the asymmetry is near 1, Vzz's sign and axis say little.", "The remaining notes are on the crystal's structure and ground state.", "The ground state's moments on plutonium are the spins alone, without the orbital moments that spin–orbit coupling brings. The real moments on plutonium, and their order, may be quite different, or they may vanish.", "The magnetic order is undecided, since the lowest states are too close to rank with confidence.", "The gap depends on the order: in r²SCAN and on the same k-points, another state, with opposed spins and no net moment, has a gap that is 0.25 eV wider."]}, "run_times": {"this_property": ["r²SCAN single point with electric field gradients (12 atoms, 192 k-points, spin-polarised): 60 s on 16 vCPUs (Intel Xeon).", "r²SCAN single point (12 atoms, 192 k-points, spin-polarised): 59 s on 16 vCPUs (Intel Xeon).", "Together these used 32 vCPU-minutes."]}}